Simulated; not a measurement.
{"formula": "La3TiSe6", "space_group": "Cmc2_1", "property": "effective masses", "method": {"name": "r²SCAN+rVV10 without spin–orbit coupling or phonons, as the bare bands' conductivity masses, averaged over each edge's carriers at 300 K", "program": "The DFT code and BoltzTraP2 26.3.1"}, "notes": ["A carrier's mass is the harmonic mean over directions.", "The distance to the next band is the least at one k-point, among the states within 0.1 eV of the edge.", "The masses are averaged over magnetic domains.", "A density-of-states mass is that of one band with both spins which would hold as many carriers.", "The moments are held in their order, which a real crystal may have lost at 300 K. Another order, even of nearly the same energy, can halve or double a heavy mass.", "Coordinates of k are in the reciprocal axes of the conventional cell.", "The remaining notes are on the crystal's structure and ground state.", "Without a U, the gap in r²SCAN+rVV10 of a compound with moments on an open d shell can be several times too narrow.", "r²SCAN+rVV10 can choose the wrong magnetic order, or give one to a crystal that really has none."], "caution": "Some of these results are doubtful; see the notes after them.", "values": {"electron_mass_mₑ": 3.7, "electron_masses_by_direction_mₑ": {"along c": 1.9, "along b": 6.4, "along a": 7.9}, "electron_density_of_states_mass_mₑ": 4.1, "effective_density_of_conduction_states_at_300_K_per_cm3": 2.1e+20, "conduction_bottom_at": "near k = (0.07, 0.06, 0.36)", "distance_to_the_next_conduction_band_of_its_spin_eV": 0.0, "distance_to_the_conduction_bottom_of_the_other_spin_eV": 0.25, "hole_mass_mₑ": 19, "hole_masses_by_direction_mₑ": {"along c": 9.6, "along a": 33, "along b": 41}, "hole_density_of_states_mass_mₑ": 9.0, "effective_density_of_valence_states_at_300_K_per_cm3": 6.8e+20, "valence_top_at": "zone-boundary point k = (0.5, 0.5, 0)", "distance_to_the_next_valence_band_of_its_spin_eV": 0.0, "distance_to_the_valence_top_of_the_other_spin_eV": 1.44}, "structure": {"cell": {"a": 11.615, "b": 14.354, "c": 7.078}, "sites": [["La", "4a", 0, 0.101, 0], ["La", "8b", 0.183, 0.4004, 0.0823], ["Ti", "4a", 0, 0.301, 0.6223], ["Se", "4a", 0, 0.2787, 0.2742], ["Se", "4a", 0, 0.4603, 0.7713], ["Se", "8b", 0.1619, 0.0271, 0.2915], ["Se", "8b", 0.1655, 0.2369, 0.7941]], "relaxed_in": "r²SCAN+rVV10", "starting_structure": "a calculated one from the Alexandria database"}, "ground_state": {"method": "r²SCAN+rVV10", "program": "dft", "energy_above_hull_meV_per_atom": 106, "magnetic_order": "ferromagnetic", "kind_of_order_is_decided_in_this_method": false}, "notes_on_the_results": {"notes": ["HSE06 puts the conduction bottom near k = (0, 0, 0.33), so the electrons' masses may differ from these.", "HSE06 puts the valence top at Γ, so the holes' masses may differ from these.", "The gap of these bands, 0.43 eV, is well under HSE06's, 1.59, but HSE06 can overstate the gaps of such compounds, so either may be the nearer.", "The real crystal may be a metal, without these band edges.", "The remaining notes are on the crystal's structure and ground state.", "The magnetic order is undecided, since an order that lay near or below parallel spins in rougher runs has no final run on this structure.", "A distortion to a lower symmetry shifts atoms by up to 0.06 Å, which is averaged out in the structure that is given."], "on_the_method": {"known_error": "We have no test on magnets or on bands as narrow as its electrons' and holes', whose masses depend strongly on the functional, and whose real carriers often hop as small polarons."}}, "run_times": {"this_property": ["r²SCAN+rVV10 single point with band energies, 7 runs (20 atoms, 64 k-points, spin-polarised): from 56 s (bands at 1 k-point) to 6.7 min (bands at 320 k-points) on 16 vCPUs (AMD EPYC), summing to 29 min.", "BoltzTraP2, band interpolation and Boltzmann transport (20 atoms, 10 bands, 619 irreducible k-points): 17 s on 4 vCPUs (AMD EPYC).", "Together these used 7.8 vCPU-hours."]}}